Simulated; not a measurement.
{"property": "core-level binding energies and their shifts (XPS)", "surface": "bare MgO(100)", "species": "SiH3(NMe2) ((dimethylamino)silane), adsorbed whole. Its Si is bonded to 1 O of the surface; 2 of its H are each bonded to 1 Mg of the surface; its N is bonded to 1 Mg of the surface.", "structure_from": "r²SCAN+rVV10 in our DFT code relaxed it, after a search with a learned potential. It's the lowest structure found in which the adsorbate stays whole, and its reactions, which may lead lower, weren't searched for. In that functional it lies at -1.23 eV from the clean slab and the free adsorbate.", "series": ["Core levels after adsorption of the dimethylaminosilanes on bare MgO(100), changing the number of amino groups", "Core levels after adsorption of the monoaminosilanes on bare MgO(100), changing the amino group", "Core levels after adsorption of SiH3(NMe2) on bare oxides, changing the oxide"], "slab": "The slab was cut from the bulk crystal, with 3 planes, of which the lowest is held. Its back is bare and relaxed. Here its cell has 48 Mg, 48 O, Si, 9 H, 2 C and N in all, on 1.41 nm², which makes 0.71 of the added species per nm².", "definition": "A binding energy is the energy that takes one electron out of that atom's core shell, with the other electrons relaxed and the nuclei held, as in the main line of an X-ray photoelectron spectrum (XPS). It counts from the clean face's vacuum level, with the substrate's own lines held where they are on the clean face, as spectra are aligned in practice. A measured spectrum counts from the sample's Fermi level, and so lies several eV lower, so it's the distances between the lines here, the substrate's included, that compare with one. A shift is this line less the other, so that a positive one is a higher binding energy. Its initial-state part is the change in the depth of the shell's Kohn–Sham level without a hole, and its final-state part is the rest, which is negative where the hole is better screened. Satellites, multiplets and vibrations are left out.", "method": "Plane-wave PAW DFT in VASP 6.6.1, in r²SCAN, HSE06 and PBEsol, all on that one structure, with a cutoff of 450 eV, real-space projectors, Gaussian smearing of 0.05 eV, the Γ point, and the Coulomb kernel cut off across the vacuum. The PAW files are Mg_GW, O, Si_GW, H, C and N_GW. Each energy is the difference of two self-consistent total energies, with and without the hole (ΔSCF). The hole is spherical and has no spin, and the rest of the core is frozen. The runs have no spin. The electron leaves the slab. Our own classical correction turns the thin slab, with a hole in every cell, into a thick solid with one hole. It treats the hole as a charge in a layered dielectric (after Komsa and Pasquarello, Phys. Rev. Lett. 110, 095505, 2013), whose permittivity is the slab's own answer to a field in r²SCAN. With a hole the bands' fillings are held, with few or no empty bands, so VASP's warnings of too few bands and of their order are expected. The energy is minimised until a step gains under 3 meV, or for at most 16 steps (twice, if those still gain over 30), in PBEsol from the ground state's orbitals, and then in each other functional from the last one's. That aims at the state which grows out of the ground state, though where the hole pulls an empty level down, electrons can drift into it. Charges are Bader's, from critic2, and count the hole's own. They're only a rough guide to a shift, since a hole makes its atom's basin swell, and the border between two atoms of one element moves easily. So a species' gain of Bader electrons overstates what the hole draws from the slab, most of all where its atom is bonded to the surface. A bond here is a distance within about 0.4 Å of the sum of two covalent radii.", "scale": "The calculation gives only differences, so each functional is made to match one measured line of each element, which no shift depends on: Si 2p3/2 at 107.1 eV in SiH4 gas (our estimate from the 107.3 eV that Ozaki et al., 2016 give for Si 2p, which we take for the doublet's centre); N 1s at 405.52 eV in NH3 gas (as given by Jana and Herbert, 2023); C 1s at 290.84 eV in CH4 gas (as given by Wang and Chong, 2025); Mg 2p3/2 at 49.5 eV from the Fermi level in magnesium (as given by the X-Ray Data Booklet), with HSE06 made to match r²SCAN on MgCp2 gas instead; O 1s at 539.9 eV in H2O gas (as given by Ozaki et al., 2016). ", "known_errors": "Our lab check was on OH, water and small molecules on oxides, half of them on TiO₂. r²SCAN missed 14 measured shifts between two lines of one element in one sample by 0.30 eV on average, or 11% of their mean size (HSE06 by 0.31 eV and PBEsol by 0.29 eV), and by 1.1 at most, and had the right sign in 14 of the 14 of 0.2 eV or more. It missed 4 distances between lines of unlike elements by 0.34 eV on average, or 0.16% (HSE06 by 0.26 eV and PBEsol by 0.53 eV), and by 0.5 at most. That met our own marks. It had no case like this one, with such a species on this sort of substrate, so these values' errors may be larger. The scale of Mg is set in a metallic crystal, and carries over to other materials less well. On such scales r²SCAN's binding energies of gases were off from measurements by -0.1 to +0.1 eV for Sn, -1.2 to -0.3 eV for Ti, -1.1 to -0.3 eV for Cr, +0.3 to +0.4 eV for Fe and +0.2 to +0.9 eV for Co (at most 0.3%), and no other element was tested. A distance between such a line and another element's has that error too, and shifts between like compounds should be surer. On the molecules by which we chose the PAW files, r²SCAN's shifts differed on average from those of all-electron PySCF, whose whole core relaxes, by 0.18 eV for Si (7%; 6 molecules; 0.11 eV in the final-state part alone), 0.04 eV for N (1%; 8 molecules; 0.02 eV in the final-state part alone), 0.05 eV for C (1%; 10 molecules; 0.03 eV in the final-state part alone), 0.29 eV for Mg (12%; 4 molecules; 0.07 eV in the final-state part alone) and 0.03 eV for O (2%; 8 molecules; 0.05 eV in the final-state part alone). In tests on a few insulators and semiconductors, a line moved by 0.03 eV on average and 0.16 at most with the holes twice as far apart, at the same coverage (21 holes, in PBEsol); by 0.03 eV on average and 0.10 at most with a thicker slab (9 holes, in PBEsol); by 0.01 eV on average and 0.08 at most with a finer k-mesh (15 holes, in PBEsol); by 0.03 eV on average and 0.13 at most with a cutoff of 600 eV and exact projectors (9 holes, in r²SCAN). Between our thin slabs of one compound, the distance of the substrate's own lines from each other varies by up to about 0.4 eV (0.7 in SrTiO₃). No shift of a surface species from a free molecule was checked against measurements, and such a one also has the error of the face's vacuum level. The lines are for this coverage, and include the field of the species in the other cells. In three PBEsol tests outside metals, a quarter of the coverage moved a line by 0.14 to 0.37 eV, or 14 to 27% of the species' change to the vacuum level. A line also depends on its structure: bonds 0.02 Å shorter moved one molecule's Hf 4f by 0.22 eV.", "substrate": {"about": "Its own lines are of a hole on one atom near the clean slab's middle, which is only 2 Å under its outermost atoms, moved by their initial-state shifts to the mean of that element's atoms there.", "binding_energy_eV": {"Mg 2p3/2": {"r²SCAN": 53.14, "HSE06": 53.14, "PBEsol": 53.01}, "O 1s": {"r²SCAN": 533.87, "HSE06": 533.69, "PBEsol": 534.04}}, "electronic_permittivity_in_the_slab's_middle_in_r²SCAN": 3.1, "change_of_the_vacuum_level_from_the_clean_face's_in_r²SCAN_eV": 0.21}, "lines": [{"line": "Si 2p3/2", "atom": "Si1", "which_is": "Si in SiH3(NMe2), bonded to 3 H and N, and to O of the surface", "atoms_like_it_with_itself": 1, "bond_lengths_ang": {"H": [1.53, 1.57, 1.57], "N": [1.79], "surface O": [1.72]}, "height_over_the_clean_face's_outermost_heavy_atom_ang": 1.8, "binding_energy_eV": {"r²SCAN": 105.35, "HSE06": 105.37, "PBEsol": 105.26}, "shifts": [{"from": "free SiH3(NMe2)'s Si bonded to 3 H and N", "eV": {"r²SCAN": -1.36, "HSE06": -1.35, "PBEsol": -1.42}, "initial-state_part_in_r²SCAN_eV": -0.01, "final-state_part_in_r²SCAN_eV": -1.35}], "in_r²SCAN": {"bader_charge_without_and_with_the_hole_e": [2.87, 2.29], "species'_gain_of_bader_electrons_with_the_hole": 0.29, "correction_for_the_hole's_images_already_included_eV": 2.13}}, {"line": "N 1s", "atom": "N2", "which_is": "N in SiH3(NMe2), bonded to 2 C and Si, and to Mg of the surface", "atoms_like_it_with_itself": 1, "bond_lengths_ang": {"C": [1.46, 1.46], "Si": [1.79], "surface Mg": [2.43]}, "height_over_the_clean_face's_outermost_heavy_atom_ang": 2.4, "binding_energy_eV": {"r²SCAN": 403.04, "HSE06": 403.04, "PBEsol": 403.2}, "shifts": [{"from": "free SiH3(NMe2)'s N bonded to 2 C and Si", "eV": {"r²SCAN": -1.3, "HSE06": -1.33, "PBEsol": -1.3}, "initial-state_part_in_r²SCAN_eV": -0.02, "final-state_part_in_r²SCAN_eV": -1.28}], "in_r²SCAN": {"bader_charge_without_and_with_the_hole_e": [-1.53, -1.33], "species'_gain_of_bader_electrons_with_the_hole": 0.15, "correction_for_the_hole's_images_already_included_eV": 2.22}}, {"line": "C 1s", "atom": "C3", "which_is": "C in SiH3(NMe2), bonded to 3 H and N", "atoms_like_it_with_itself": 2, "bond_lengths_ang": {"H": [1.09, 1.1, 1.1], "N": [1.46]}, "height_over_the_clean_face's_outermost_heavy_atom_ang": 3.0, "binding_energy_eV": {"r²SCAN": 290.01, "HSE06": 290.01, "PBEsol": 289.99}, "shifts": [{"from": "free SiH3(NMe2)'s C bonded to 3 H and N", "eV": {"r²SCAN": -1.53, "HSE06": -1.54, "PBEsol": -1.54}, "initial-state_part_in_r²SCAN_eV": -0.47, "final-state_part_in_r²SCAN_eV": -1.06}], "in_r²SCAN": {"bader_charge_without_and_with_the_hole_e": [0.36, -0.78], "species'_gain_of_bader_electrons_with_the_hole": 0.12, "correction_for_the_hole's_images_already_included_eV": 2.29}}, {"line": "Mg 2p3/2", "atom": "Mg4", "which_is": "surface Mg bonded to 5 O, and to N of the species", "atoms_like_it_with_itself": 1, "bond_lengths_ang": {"O": [2.02, 2.11, 2.11, 2.15, 2.24], "species N": [2.43]}, "height_over_the_clean_face's_outermost_heavy_atom_ang": 0.1, "binding_energy_eV": {"r²SCAN": 53.77, "HSE06": 53.81, "PBEsol": 53.62}, "shifts": [{"from": "the substrate's own line", "eV": {"r²SCAN": 0.63, "HSE06": 0.66, "PBEsol": 0.61}, "initial-state_part_in_r²SCAN_eV": 0.52, "final-state_part_in_r²SCAN_eV": 0.11}], "in_r²SCAN": {"bader_charge_without_and_with_the_hole_e": [1.68, 2.25], "correction_for_the_hole's_images_already_included_eV": 1.96}}, {"line": "O 1s", "atom": "O5", "which_is": "surface O bonded to 5 Mg, and to Si of the species", "atoms_like_it_with_itself": 1, "bond_lengths_ang": {"Mg": [2.19, 2.2, 2.2, 2.24, 2.26], "species Si": [1.72]}, "height_over_the_clean_face's_outermost_heavy_atom_ang": 0.1, "binding_energy_eV": {"r²SCAN": 535.41, "HSE06": 535.24, "PBEsol": 535.48}, "shifts": [{"from": "the substrate's own line", "eV": {"r²SCAN": 1.54, "HSE06": 1.55, "PBEsol": 1.44}, "initial-state_part_in_r²SCAN_eV": 1.5, "final-state_part_in_r²SCAN_eV": 0.04}], "in_r²SCAN": {"bader_charge_without_and_with_the_hole_e": [-1.69, -0.98], "correction_for_the_hole's_images_already_included_eV": 2.0}}, {"line": "Mg 2p3/2", "atom": "Mg6", "which_is": "surface Mg bonded to H and 5 O", "atoms_like_it_with_itself": 2, "bond_lengths_ang": {"H": [2.01], "O": [2.03, 2.12, 2.12, 2.12, 2.2]}, "height_over_the_clean_face's_outermost_heavy_atom_ang": 0.0, "binding_energy_eV": {"r²SCAN": 53.68, "HSE06": 53.72, "PBEsol": 53.53}, "shifts": [{"from": "the substrate's own line", "eV": {"r²SCAN": 0.54, "HSE06": 0.58, "PBEsol": 0.52}, "initial-state_part_in_r²SCAN_eV": 0.44, "final-state_part_in_r²SCAN_eV": 0.1}], "in_r²SCAN": {"bader_charge_without_and_with_the_hole_e": [1.67, 2.25], "correction_for_the_hole's_images_already_included_eV": 1.94}}], "agreement_of_the_functionals": {"shifts_whose_sign_they_agree_on": 6, "shifts_whose_sign_they_disagree_on": 0, "their_mean_span": "0.06 eV, or 5% of the shifts' mean size"}, "clean_face's_top_atoms'_binding_energies_in_r²SCAN_eV": ["O bonded to 5 Mg, 0.0 Å deep: 533.71", "Mg bonded to 5 O, 0.0 Å deep: 53.87"], "structure": {"about": "In Å, with z along the outward normal. The atoms with lines are numbered, and the rest of the species and the slab's nearest atoms follow.", "cell_ang": [[11.866, 0.0, 0.0], [0.0, 11.866, 0.0], [0.0, 0.0, 19.0]], "atoms": ["Si1 0.00 0.00 0.00", "N2 -1.19 1.20 0.59", "C3 -0.78 2.47 1.18", "Mg4 -1.56 1.56 -1.78", "O5 0.03 -0.03 -1.71", "Mg6 1.57 1.55 -1.81", "H 1.11 1.11 0.09", "H -1.12 -1.10 0.09", "H 1.03 -1.03 0.48", "C -2.47 0.80 1.18", "H -3.24 1.55 0.95", "H -2.40 0.73 2.27", "H -2.79 -0.16 0.78", "H -1.53 3.25 0.94", "H -0.72 2.41 2.27", "H 0.18 2.79 0.78", "Mg -1.55 -1.57 -1.81", "O -2.99 2.98 -1.84", "O 3.00 2.98 -1.85", "O 0.01 2.98 -1.87", "O -2.98 -0.01 -1.87", "O 1.48 1.46 -3.93", "O 2.99 -0.02 -1.86", "O -1.46 1.46 -3.92", "Mg 1.57 -1.57 -1.84", "Mg 0.01 -0.01 -3.97", "Mg -1.47 4.46 -1.89", "Mg 4.47 1.47 -1.88", "Mg -4.46 1.47 -1.89", "Mg 1.49 4.45 -1.89", "Mg 2.98 2.96 -3.96", "Mg -2.96 2.96 -3.96", "O 0.02 -2.99 -1.86", "Mg 0.01 2.95 -3.94", "Mg 2.97 -0.01 -3.95", "Mg -2.95 -0.01 -3.94", "O 1.48 -1.49 -3.93", "O -1.46 -1.48 -3.93", "O -2.98 -3.00 -1.85", "Mg -4.45 -1.49 -1.89"]}, "run_times": ["the ground state of a slab in VASP, in PBEsol and then r²SCAN and then HSE06, with its answer to a field (109 atoms): 668 s on 16 vCPUs (Intel Xeon).", "a core hole of a slab in VASP, in PBEsol and then r²SCAN and then HSE06, 6 runs (109 atoms): 256 to 407 s each on 16 vCPUs (AMD EPYC, Intel Xeon)."]}